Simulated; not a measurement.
{"step": "acac* + H2O* → Hacac* + OH*", "abbreviations": {"Hacac": "acetylacetone (enol), C5H8O2", "acac": "acetylacetonate, C5H7O2"}, "face": "Ru(0001)", "about": "Part of a network of reactions for the thermal atomic layer deposition of Ru on itself. The slab was cut from the crystal at rev-vdW-DF2's lattice (a = 2.711, c = 4.276 Å), and is 6.4 Å thick, with its lowest 50% of atoms held. In rev-vdW-DF2's tests of this slab with Cl, CO and an adatom, a finer k-mesh than the energies' moved an energy of adsorption by up to 0.01 eV (0.5%), a wider cell (where the site was the same) by 0.01 eV (0.6%), and more held layers by 0.07 eV (3.3%), where the percentages are of those energies' mean size.", "method": "Plane-wave PAW DFT in our DFT code. rev-vdW-DF2 made the structures and vibrations, from starts that learned potentials proposed, and r²SCAN+rVV10, optB88-vdW and RPBE are single points on those structures. optB88-vdW is close kin to rev-vdW-DF2, so their agreement shows little, and RPBE has no dispersion, so it binds large fragments too weakly. A star marks what is adsorbed. Each fragment is alone in its cell on a clean face, where a film that grows is crowded and rough. Energies are electronic, with no zero-point energy unless they say so. The slab is Ru64, with its lowest 32 atoms held, in a cell of 1.02 nm² by 25 Å, with a dipole correction. Its k-mesh is 2×2 shifted for structures and 3×3 shifted for energies, which are extrapolated from a Gaussian smearing of 0.2 eV. Each energy had a search for lower electronic states. rev-vdW-DF2's also tested for a magnet, and the other methods have spin only where it found one. Wavenumbers are with the slab held still, so by the reduced mass the stretch of a bond to one of its atoms is too low, by up to about half where that atom is much the lighter. Reactants and products are each at their lowest found, and apart, from runs that aren't among those timed here. Atoms count as bonded within 1.22 times the sum of their covalent radii plus 0.1 Å, and hollows of different stacking aren't told apart.", "search": "The learned potential PET-MAD began 18 scans and 40 guesses with the bonds half made, and refined the lowest, which it also tried at 24 other places. Another learned potential climbed from 32 copies of the lowest tops. DFT tried 4 of the lowest paths, and a lower one may exist. Moves between sites and conformers are taken to be faster than the step. One calculator jumped between all these structures, which is the likely cause of any warning on its trajectory's energy.", "known_errors": ["Against 15 barriers of small molecules on Ru, Rh, Ir and NiAl, derived from measurements (three are those of functionals that match molecular beams, one of them RPBE), the mean absolute error was 0.41 eV (46% of the mean size) in rev-vdW-DF2, 0.50 (55%) in r²SCAN+rVV10, 0.35 (39%) in optB88-vdW and 0.16 (18%) in RPBE. On average rev-vdW-DF2 put the 7 from the gas 0.56 eV (77%) too low, the 5 splittings on the surface 0.29 eV (31%) too low and the 3 recombinations 0.28 eV (22%) too high. In rev-vdW-DF2, 29 differences between them of over 0.2 eV (0.87 on average) were 58% off, and 86% had the right sign. So rev-vdW-DF2 missed our pass mark (0.2 eV and 25%, with differences under 50% off and 85% right in sign). RPBE met it. Trends between faces are barely tested. No measured case had a halogen, a precursor or a large ligand, or was on Mo or a silicide.", "A random 162 steps were searched again on PET-MAD alone, about three times as hard and from another seed. In rev-vdW-DF2 its top was over 0.1 eV lower (about 14% of a typical barrier) in 24, and that much higher in 11. Only 10 of the lower ones were converged saddles that lead to the products, and those were at most 0.5 eV lower.", "As a test of the program alone, VASP made r²SCAN+rVV10 single points on the same structures for 1099 steps of smaller fragments without spin. Its barriers differed from our DFT code's by a mean 0.004 eV (0.6% of their mean size), and by at most 0.03."], "outcome": "The top is a saddle that was converged on DFT's forces, with a negative curvature along its mode. DFT relaxations from its two sides gave the structures before and after it. Those could stop at 0.05 eV/Å, so either may be a shelf and no true minimum.", "top_above_the_reactants_eV": {"rev-vdW-DF2": 0.18, "r²SCAN+rVV10": 0.17, "optB88-vdW": 0.16, "RPBE": 0.3, "range": "0.14 eV, 69% of their mean size (0.02 eV without RPBE)"}, "reaction_energy_eV": {"rev-vdW-DF2": 0.06, "r²SCAN+rVV10": 0.05, "optB88-vdW": 0.06, "RPBE": 0.2, "range": "0.15 eV, of values near zero (0.01 eV without RPBE)", "signs": "agree"}, "rates": {"about": "By transition-state theory, at kT/h over the highest in free energy of the top and the two sides, with no tunnelling, diffusion or count of equivalent paths. Where two fragments meet, a constant is per site, and is to be multiplied by both coverages. The adsorbate's atoms vibrate harmonically on a rigid slab, with imaginary modes and those under 50 cm⁻¹ raised to that, which understates the entropy of what is loosely bound.", "°C": [200, 300, 400], "forward": {"rev-vdW-DF2_zero_point_change_to_the_top_eV": -0.1, "rev-vdW-DF2_prefactor_over_the_top_at_300_°C_per_s": "5.2e+11", "log10_rate_constant_per_s": {"rev-vdW-DF2": [10.8, 11.0, 11.0], "r²SCAN+rVV10": [11.0, 11.1, 11.1], "optB88-vdW": [11.0, 11.1, 11.2], "RPBE": [9.6, 9.9, 10.2], "range": [1.4, 1.2, 1.0], "range_without_RPBE": [0.2, 0.1, 0.2]}}, "backward": {"rev-vdW-DF2_zero_point_change_to_the_top_eV": -0.09, "rev-vdW-DF2_prefactor_over_the_top_at_300_°C_per_s": "6.6e+12", "log10_rate_constant_per_s": {"rev-vdW-DF2": [12.3, 12.4, 12.5], "r²SCAN+rVV10": [12.4, 12.5, 12.6], "optB88-vdW": [12.6, 12.7, 12.7], "RPBE": [12.6, 12.7, 12.7], "range": [0.3, 0.3, 0.2], "range_without_RPBE": [0.3, 0.3, 0.2]}}}, "in_rev-vdW-DF2": {"apart": {"acac*": "C to 1 Ru (×2); O to 2 Ru (×2); C to 2 Ru", "H2O*": "O to 1 Ru", "Hacac*": "C to 1 Ru (×3); O to 1 Ru (×2)", "OH*": "O to 3 Ru"}, "along_the_path": {"before": {"eV_against_the_top_on_the_structures_mesh": -0.01, "parting_O15–H17_Å": 1.07, "forming_O14–H17_Å": 1.43, "bonded": "O to 1 Ru (×3); C to 1 Ru (×2)"}, "top": {"eV_against_the_top_on_the_structures_mesh": 0.0, "parting_O15–H17_Å": 1.17, "forming_O14–H17_Å": 1.26, "bonded": "O to 1 Ru (×3); C to 1 Ru (×2)"}, "after": {"eV_against_the_top_on_the_structures_mesh": -0.16, "parting_O15–H17_Å": 1.58, "forming_O14–H17_Å": 1.01, "bonded": "O to 1 Ru (×2); C to 1 Ru (×2); O to 2 Ru"}}, "at_the_top": {"bonds_to_the_slab_Å": {"O6–Ru(s)": [2.06], "C7–Ru(s)": [2.2], "C9–Ru(s)": [2.23], "O14–Ru(s)": [2.12], "O15–Ru(s)": [2.14]}, "own_bonds_Å": {"C1–C5": 1.5, "C5–O6": 1.31, "C5–C7": 1.42, "C7–C9": 1.5, "C9–C10": 1.52, "C9–O14": 1.42, "O14–H17": 1.26, "O15–H17": 1.17}, "bader_charge_e": -1.04, "bader_charges_e": {"C1": -0.01, "C5": 0.64, "O6": -1.07, "C7": -0.13, "C9": 0.35, "C10": 0.01, "O14": -1.03, "O15": -1.12}, "work_function_eV": {"clean": 5.3, "with_it": 4.38}, "d_band_centre_of_the_bonded_atoms_when_clean_eV": -1.46, "largest_move_of_a_slab_atom_Å": 0.06, "wavenumbers_cm-1": "477i 88 101 103 120 143 187 214 254 265 293 309 328 341 418 427 469 502 543 568 604 664 720 771 844 902 928 963 976 1004 1073 1142 1155 1300 1325 1328 1335 1359 1388 1417 1429 1437 1595 2595 2893 2942 2989 3012 3036 3045 3648", "structure_Å": "C1 0.00 0.00 2.79; H2 -1.05 0.23 2.98; H3 0.43 0.81 2.12; H4 0.60 0.11 3.71; C5 0.22 -1.38 2.24; O6 1.48 -1.73 2.06; C7 -0.84 -2.32 2.17; H8 -1.78 -2.04 2.66; C9 -0.61 -3.80 2.07; C10 0.30 -4.38 3.15; H11 -0.19 -4.27 4.14; H12 1.25 -3.84 3.17; H13 0.52 -5.44 2.98; O14 -1.90 -4.39 2.07; O15 -1.62 -6.78 2.07; H16 -0.90 -7.16 2.60; H17 -1.75 -5.63 2.24; Ru(s) 1.62 -1.90 0.01; Ru(s) -1.10 -1.86 0.03; Ru(s) 0.22 -4.23 0.05; Ru(s) -2.47 -4.26 0.04; Ru(s) -1.12 -6.64 0.00"}}, "run_times": ["a search for a fragment's poses with the learned potential PET-MAD (78 atoms): 223 s on 16 vCPUs (AMD EPYC).", "a search for a step's saddles with the learned potential PET-MAD (81 atoms): 1,351 s on 16 vCPUs (AMD EPYC).", "rev-vdW-DF2 search for a saddle and its ends in our DFT code, with the learned potential PET-MAD choosing the steps, 2 runs (81 atoms): 502 to 996 s each on 16 vCPUs (AMD EPYC).", "rev-vdW-DF2 relaxation of a slab in our DFT code (64 atoms): 29 s on 16 vCPUs (AMD EPYC).", "rev-vdW-DF2 single point on a slab in our DFT code, with a search for lower electronic states, 3 runs (64 to 81 atoms): 18 to 422 s each on 16 vCPUs (AMD EPYC).", "r²SCAN+rVV10 single point on a slab in our DFT code, with a search for lower electronic states, 2 runs (64 to 81 atoms): 115 to 174 s each on 16 vCPUs (AMD EPYC).", "optB88-vdW single point on a slab in our DFT code, with a search for lower electronic states, 2 runs (64 to 81 atoms): 35 to 110 s each on 16 vCPUs (AMD EPYC).", "RPBE single point on a slab in our DFT code, with a search for lower electronic states, 2 runs (64 to 81 atoms): 31 to 47 s each on 16 vCPUs (AMD EPYC).", "searches for saddles and their ends with a learned potential, and not DFT (81 atoms): 9 s on one shared H100.", "rev-vdW-DF2 force constants of an adsorbate by finite differences in our DFT code, 3 runs (81 atoms): 431 to 778 s each on 16 vCPUs (AMD EPYC)."]}